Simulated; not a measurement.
{"formula": "Sc3PtIn3Sn2", "space_group": "P-62m", "property": "Bader charges", "method": {"name": "r²SCAN, with Bader's analysis of the density", "program": "our DFT code", "known_error": "In our tests on over 100 crystals, our DFT code's and VASP's mean charges of an element differed by 0.01 e in the median, and by about 0.3 e at most, in perchlorates, where our DFT code's match a calculation with all the electrons."}, "notes": ["A Bader charge is not an oxidation state: in a salt it's usually smaller, and in an alloy it also counts how the atoms share the space.", "Our own script averages the atoms' charges, and gives any maximum of the density on a bond between two like atoms of a non-metal or metalloid to those atoms.", "Electrons between the atoms, as in an electride, count as an atom's unless the density has a maximum there.", "The values leave out spin–orbit coupling."], "structure": {"cell": {"a": 7.407, "c": 4.204}, "sites": [["Sc", "3f", 0.3875, 0, 0], ["Pt", "1a", 0, 0, 0], ["In", "3g", 0.7573, 0, 0.5], ["Sn", "2d", "1/3", "2/3", 0.5]], "relaxed_in": "r²SCAN", "starting_structure": "a calculated one from the Alexandria database"}, "values": {"mean_charges_e": {"Sc": 1.48, "Pt": -1.77, "In": 0.05, "Sn": -1.41}, "mean_basin_volumes_Å3": {"Sc": 13.3, "Pt": 26.1, "In": 22.3, "Sn": 33.4}}, "ground_state": {"method": "r²SCAN", "program": "our DFT code", "energy_above_hull_meV_per_atom": 83, "magnetic_order": "none"}, "run_times": {"this_property": ["Our DFT code, r²SCAN single point with Bader charges (9 atoms, 588 k-points): 38 s on 4 vCPUs (Intel Xeon)."]}}